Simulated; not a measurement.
{"formula": "VB2", "space_group": "P6/mmm", "property": "an error bar on a formation energy", "method": {"name": "BEEF-vdW's ensemble, starting from the crystal as relaxed in r²SCAN", "program": "VASP 6.6.1", "settings": {"compare": "elements"}, "run_in": "BEEF-vdW", "as_run": ["Energies in BEEF-vdW, by VASP. Each spread is one standard deviation over its ensemble of functionals, with the structures and densities held.", "The crystal was relaxed again in BEEF-vdW, without spin, as its ground state had no moments, and its volume grew by 1.2%."], "by_quantity": ["formation energy: BEEF-vdW, with its ensemble's spread"], "in_general": "The crystal, its elements and competing phases are relaxed in BEEF-vdW, a trained functional with an ensemble of variants (Wellendorff et al., 2012). Of our 124 nonmagnetic compounds, 65% had a measured enthalpy within one spread. BEEF-vdW's formation enthalpies were 0.18 eV per atom too shallow for insulators, 0.12 for carbides, nitrides and borides, and about right for intermetallics. The spread misses errors that all variants share, as in NiO. VASP gives the energies, their parts, forces and stresses, and ASE makes the ensemble's members from the parts. Our own scripts step the structures to their minima, take differences between phases, and work out the members' spread and shares."}, "notes": ["Energies in BEEF-vdW, by VASP. Each spread is one standard deviation over its ensemble of functionals, with the structures and densities held.", "It wasn't set against any competing phase."], "values": {"formation_energy_in_BEEF-vdW_in_eV_per_atom": -0.739, "spread_of_the_formation_energy_over_BEEF-vdW's_ensemble_in_eV_per_atom": 0.108}, "structure": {"cell": {"a": 2.986, "c": 3.013}, "sites": [["V", "1a", 0, 0, 0], ["B", "2d", "1/3", "2/3", 0.5]], "relaxed_in": "r²SCAN", "starting_structure": "a measured one from the Crystallography Open Database"}, "notes_on_the_results": {"notes": ["The crystal was relaxed again in BEEF-vdW, without spin, as its ground state had no moments, and its volume grew by 1.2%.", "Formation energy: −0.739 eV per atom, with a spread of 0.108, from bcc V (space group Im-3m) and α-rhombohedral B (space group R-3m)."], "on_the_method": {"uncertainty_of_the_calculation": {"formation energy": "0.11 eV per atom"}}}, "run_times": {"this_calculation": ["VASP, BEEF-vdW single point (3 atoms, 6×6×6 k-mesh, light settings): 12 s on 16 vCPUs (AMD EPYC).", "The learned potential PET-OMat, finite-difference Hessian to precondition DFT's relaxation, 2 runs (3 atoms): 9 to 11 s each on 4 vCPUs (AMD EPYC).", "VASP, BEEF-vdW relaxation, 2 runs (3 atoms, 3 steps): 39 s (10×10×10 k-mesh) and 89 s (5,400 k-points) on 16 vCPUs.", "VASP, BEEF-vdW single point with its error ensemble, 3 runs: from 22 s (1 atom, 20×20×20 k-mesh) to 36 s (12 atoms, 6×6×6 k-mesh) on 16 vCPUs, summing to 84 s.", "Together these used 61 vCPU-minutes."]}}